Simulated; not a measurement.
{"formula": "YbPtBi", "space_group": "F-43m", "property": "magnetic moments under pressure", "method": {"name": "r²SCAN+rVV10, from cells of slightly less and more volume with the shape and atoms relaxed, at 0 K", "program": "dft", "known_error": "In our tests of r²SCAN on three strongly magnetic metals, the net moment's fall with pressure was within 12% of the measured one in two of them, but three times too small in YFe₂, and in 29 crystals whose d ln m/d ln V was 1 or more, another meta-GGA found no magnetic order in half, and typically differed by a factor of two in the rest."}, "notes": ["The values leave out spin–orbit coupling.", "The remaining notes are on the crystal's structure and ground state.", "r²SCAN binds trivalent Yb too weakly, by about 0.6 eV for each Yb atom beyond its usual error, and divalent YbCl₂ by 0.4, in our tests against measurement. It also puts Yb's filled 4f levels too high, which narrows the gap of a compound of divalent Yb or closes it.", "r²SCAN+rVV10 can give a metal moments that are too large, or that the real one lacks, and can choose the wrong order."], "caution": "Some of these results are doubtful; see the notes after them.", "structure": {"cell": {"a": 6.671}, "sites": [["Yb", "4a", 0, 0, 0], ["Pt", "4c", 0.25, 0.25, 0.25], ["Bi", "4b", 0.5, 0.5, 0.5]], "relaxed_in": "r²SCAN+rVV10", "starting_structure": "a calculated one from the Materials Project"}, "values": {"log_moment_slope_with_log_volume": -0.78, "hydrostatic_bulk_modulus_GPa": 88.9}, "ground_state": {"method": "r²SCAN+rVV10", "program": "dft", "energy_above_hull_meV_per_atom": 0, "magnetic_order": "antiferromagnetic"}, "notes_on_the_results": {"notes": ["With 2% less and more volume (steps of 0.02 in ln V), and the shape and atoms relaxed, in the same magnetic order, the pressure changes by +1.86 and −1.69 GPa, which is a bulk modulus of 88.9 GPa.", "The integral of the spin density's size, which is 0.14 μB per atom, changes by +1.50% when squeezed and by −1.60% when stretched, so d ln m/d ln V is −0.78.", "Its elastic constants didn't settle whether the structure is mechanically stable, and these results are for it with its symmetry kept."]}, "run_times": {"this_property": ["r²SCAN+rVV10 relaxation in a fixed cell, 5 runs (6 atoms, 576 k-points, spin-polarised, 1 step): 32 to 54 s each on 16 vCPUs (AMD EPYC), summing to 3.6 min."]}}